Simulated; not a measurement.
{"formula": "TbB4", "space_group": "P4/mbm", "property": "the elastic constants, and the bulk, shear and Young's moduli", "method": {"name": "small strains, starting from the crystal as relaxed in PBE+D3", "program": "our DFT code", "run_in": "PBE+D3", "as_run": ["Our DFT code strained the relaxed crystal, in PBE+D3."], "in_general": "The cell is strained slightly along each independent direction, its atoms are relaxed, and the elastic constants are read from the stresses, in the ground state's own method and magnetic order. The moduli are Hill's means for a dense polycrystal at 0 K. They say how a perfect crystal gives at first, and nothing of when it yields or breaks. Our DFT code, VASP or ABINIT gives the forces and stresses, and our own scripts fit the constants to them. Outside our DFT code they also relax the atoms, and they correct VASP's stress for its cutoff.", "caveats": ["Our PAW files hold the 4f electrons of Tb in the core, as those of a trivalent ion, so its 4f moments and levels are left out unless a method treats that shell by name."]}, "notes": ["Our DFT code strained the relaxed crystal, in PBE+D3."], "values": {"bulk_modulus_in_GPa": 188, "shear_modulus_in_GPa": 153, "Young's_modulus_in_GPa": 361}, "structure": {"cell": {"a": 7.063, "c": 3.998}, "sites": [["Tb", "4g", 0.1824, 0.6824, 0], ["B", "4e", 0, 0, 0.2032], ["B", "4h", 0.4129, 0.9129, 0.5], ["B", "8j", 0.0389, 0.1762, 0.5]], "relaxed_in": "PBE+D3", "starting_structure": "a measured one from the Crystallography Open Database"}, "notes_on_the_results": {"notes": ["Elastic constants in GPa (atoms relaxed under strains of about 2%, x along a and y in the plane of a and b): C₁₁ = 464, C₁₂ = 80.9, C₁₃ = 37.3, C₃₃ = 453, C₄₄ = 121, C₆₆ = 137.", "A polycrystal, by Hill's mean: bulk modulus 188 GPa, shear modulus 153 GPa, Young's modulus 361 GPa, Poisson's ratio 0.18."]}, "run_times": {"this_calculation": ["Our DFT code, PBE+D3 relaxation in a fixed cell for the elastic constants, 4 runs (20 atoms, 1,700 k-points): from 58 s to 3.6 min (both of those: 6 steps) on 16 vCPUs, summing to 8.3 min."]}}